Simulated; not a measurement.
{"formula": "Ti3Mo2In", "space_group": "P4/mmm", "property": "relaxed structure and formation energy", "method": {"name": "r²SCAN", "program": "dft", "known_error": "On alloys and other crystals with few anions or none in our tests, it missed measured formation enthalpies by 0.05 eV per atom and volumes by 1.5% on average. Its competing phases and elements may have used any of our builds. Put on one zero, their energies agreed within 0.13 meV per atom in nine of ten, but about one magnetic run in fifty ended in another state."}, "notes": ["A learned potential took the relaxation's first steps, and DFT finished it. No distortion of lower symmetry was looked for, except any that an order of spins or orbitals brings, so the crystal may be unstable against one.", "The hull is built from a list of measured and predicted phases of these elements, in the same method. Most of those were relaxed by a learned potential and then loosely by DFT, which in a few left the potential's cell as it was.", "In our tests the cohesive energies of 22 transition metals missed by 0.4 eV per atom on average, and a compound carries its elements' errors in proportion.", "The states at the Fermi level are averaged over about 0.1 eV.", "A label such as Ti1 counts that element's sites, in the structure's order.", "The formation energy is relative to ω-Ti (lower in r²SCAN than its usual form), bcc Mo and tetragonal In.", "Our list of phases has no other structure of this formula, so none was compared."], "values": {"formation_energy_eV_per_atom": -0.197, "energy_above_hull_meV_per_atom": 39, "cohesive_energy_eV_per_atom": 4.82, "band_gap_eV": 0.0, "states_at_fermi_level_per_eV_per_atom": 0.82, "unenhanced_sommerfeld_coefficient_mJ_per_K2_per_mol_of_atoms": 1.93, "density_g_per_cm3": 7.36, "volume_Å3_per_atom": 16.93, "magnetic_order": "none", "dimensions_of_bonding": 3, "is_polar": false, "nearest_neighbours_Å": {"Ti–Mo": 2.66, "Ti–In": 2.97}, "neighbours": {"Ti1": "8 Mo at 2.79 Å and 6 Ti (2 at 2.92 and 4 at 3.25 Å)", "Ti2": "4 Mo at 2.66 Å, 5 Ti (1 at 2.92 and 4 at 3.25 Å) and 4 In at 2.97 Å", "Mo": "8 Ti (4 at 2.66 and 4 at 2.79 Å), 5 Mo (1 at 3.17 and 4 at 3.25 Å) and 1 In at 3.21 Å", "In": "8 Ti at 2.97 Å, 2 Mo at 3.21 Å and 4 In at 3.25 Å"}, "lowest_mixture_of_other_formulas": [{"formula": "Ti2MoIn", "space_group": "P4/mmm", "share_of_atoms": 0.667, "formation_energy_eV_per_atom": -0.294, "structure_is_from": "OQMD"}, {"formula": "Ti3Mo2", "space_group": "R-3m", "share_of_atoms": 0.208, "formation_energy_eV_per_atom": -0.101, "structure_is_by_analogy": true}, {"formula": "TiMo2", "space_group": "I4/mmm", "share_of_atoms": 0.125, "formation_energy_eV_per_atom": -0.147, "structure_is_from": "OQMD"}], "energy_above_that_mixture_meV_per_atom": 39}, "structure": {"cell": {"a": 3.255, "c": 9.588}, "sites": [["Ti", "1a", 0, 0, 0], ["Ti", "2g", 0, 0, 0.3042], ["Mo", "2h", 0.5, 0.5, 0.1653], ["In", "1d", 0.5, 0.5, 0.5]], "relaxed_in": "r²SCAN", "before_relaxation": {"source": "a calculated one from the Alexandria database", "space_group": "P4/mmm", "cell": {"a": 3.264, "c": 9.634}, "sites": [["Ti", "1a", 0, 0, 0], ["Ti", "2g", 0, 0, 0.3032], ["Mo", "2h", 0.5, 0.5, 0.1644], ["In", "1d", 0.5, 0.5, 0.5]]}}, "notes_on_the_results": {"notes": ["No lower state came from starting with parallel or opposed spins."]}, "run_times": {"relaxation_and_ground_state": ["The learned potential PET-MAD, first guess at the structure, which DFT may not use (6 atoms): 9 s on 4 vCPUs (AMD EPYC).", "r²SCAN single point, 19 runs: from 6 s (6 atoms, 324 k-points, light settings) to 31 s (12 atoms, 192 k-points, spin-polarised, light settings) on 4 vCPUs (AMD EPYC), summing to 4.2 min.", "r²SCAN relaxation (6 atoms, 384 k-points, 5 steps): 12 s on 4 vCPUs (AMD EPYC).", "r²SCAN relaxation (6 atoms, 864 k-points, 4 steps): 10 s on 16 vCPUs (AMD EPYC).", "r²SCAN single point with band energies (6 atoms, 432 k-points, bands at 205 k-points): 17 s on 4 vCPUs (AMD EPYC).", "Together these used 22 vCPU-minutes."]}}